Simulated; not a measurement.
{"formula": "CrRu5Al4", "space_group": "P4/mmm", "property": "magnetic ground state among collinear orders", "method": {"name": "r²SCAN", "program": "dft", "known_error": "On metals of V to Ni other than oxides and halides in our tests, it told rightly whether a magnet has a net moment or is an antiferromagnet in 82 of 96, made strong magnets' net moments 14% too large on average, and gave moments to 13 of 22 that have no magnetic order. Its competing phases and elements may have used any of our builds. Put on one zero, their energies agreed within 0.13 meV per atom in nine of ten, but about one magnetic run in fifty ended in another state."}, "notes": ["The moments are spins alone, and a site's is that within a sphere whose radius is about 0.4 of its atom's shortest bond.", "A label such as Ru2 counts that element's sites, in the structure's order.", "r²SCAN puts the magnetic metals Cr, Fe and Co too low in energy beside many of their compounds, so one that has been made can seem unstable, most of all where that element is among its competing phases.", "Plain r²SCAN's moments in the antiferromagnetic metals that we tested were about right where the measured ones are large, but 1 to 2 μB too high where those are about 2 μB or less. Plain r²SCAN also gives moments, small or large, to many metals that have no magnetic order."], "caution": "Some of these results are doubtful; see the notes after them.", "values": {"magnetic_order": "antiferromagnetic", "kind_of_order_is_decided_in_this_method": true, "net_moment_μB_per_formula_unit": 0.0, "site_moments_μB": {"Cr": [1.91, -1.91], "Ru2": [0.26, -0.26], "Ru3": [0.06, -0.06]}, "list_of_orders": [{"order": "the ground state's order (spins opposed in none of the Cr–Cr pairs at 2.97 Å and all at 14.97 Å)", "energy_meV_per_magnetic_atom": -7.4}, {"order": "spins opposed in none of the Cr–Cr pairs at 2.97 Å and half at 14.97 Å", "energy_meV_per_magnetic_atom": -3.4}, {"order": "parallel spins", "energy_meV_per_magnetic_atom": 0}, {"order": "spins opposed in half of the Cr–Cr pairs at 2.97 Å and none at 14.97 Å", "energy_meV_per_magnetic_atom": 16.4}, {"order": "spins opposed in all of the Cr–Cr pairs at 2.97 Å and none at 14.97 Å", "energy_meV_per_magnetic_atom": 85}]}, "structure": {"cell": {"a": 2.97, "c": 14.965}, "sites": [["Cr", "1a", 0, 0, 0], ["Ru", "1d", 0.5, 0.5, 0.5], ["Ru", "2h", 0.5, 0.5, 0.0985], ["Ru", "2h", 0.5, 0.5, 0.299], ["Al", "2g", 0, 0, 0.202], ["Al", "2g", 0, 0, 0.4005]], "relaxed_in": "r²SCAN", "starting_structure": "a calculated one from the Alexandria database"}, "ground_state": {"method": "r²SCAN", "program": "dft", "energy_above_hull_meV_per_atom": 9}, "notes_on_the_results": {"notes": ["By their coarse meshes of k-points, the list's energies can be several meV off.", "Spins are parallel out to 14.85 Å, and opposed in all of the Cr–Cr pairs at 14.97 Å and in none at 15.14 Å. The spins form alternating (001) layers, 15.0 Å apart.", "This is the lowest state found from 14 collinear starts. The list's distances and energies, per Cr, are from rougher runs with fewer k-points, on the structure relaxed from parallel spins. With the full k-points, and relaxed only where that promised a gain, this state lies 5.6 meV per Cr below parallel spins. Relaxing this order promised next to no gain, so its structure is the one to which the parallel start relaxed. The list leaves out further states, from +16.4 up."]}}